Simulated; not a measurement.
{"formula": "MgZnTe2", "space_group": "I-42d", "property": "spin–orbit splittings at the band edges", "method": {"name": "r²SCAN with spin–orbit coupling", "program": "dft", "known_error": "In our tests on 11 semiconductors with no atom heavier than tellurium, r²SCAN's split-off energies were typically 5% under the measured ones (in Carrier and Wei, arXiv:cond-mat/0403409), while its gaps are usually too narrow, and its spin splittings have had only one test against measurement (Sakano et al., arXiv:1205.3005)."}, "notes": ["The bands, and so the gap, were made self-consistent with spin–orbit coupling, with no atom moved.", "The remaining notes are on the crystal's structure and ground state.", "The gap in r²SCAN+rVV10 is typically 20 to 30% too narrow, by our tests.", "With spin–orbit coupling a gap in r²SCAN+rVV10 is usually too narrow, so it needn't be nearer the real one than the gap without."], "structure": {"cell": {"a": 6.288, "c": 12.424}, "sites": [["Mg", "4a", 0, 0, 0], ["Zn", "4b", 0, 0, 0.5], ["Te", "8d", 0.2686, 0.25, 0.125]], "relaxed_in": "r²SCAN+rVV10", "starting_structure": "a calculated one from the Alexandria database"}, "values": {"r²SCAN_gap_without_the_coupling_eV": 2.48, "r²SCAN_gap_with_the_coupling_eV": 2.23, "valence_top_at": "Γ", "conduction_bottom_at": "Γ", "valence_split_off_energy_eV": 0.84, "valence_spin_splitting_meV": 0, "valence_spin_splitting_coefficient_α_eV_Å": "under 0.05", "conduction_spin_splitting_meV": 0, "conduction_spin_splitting_coefficient_α_eV_Å": "under 0.05"}, "ground_state": {"method": "r²SCAN+rVV10", "program": "dft", "energy_above_hull_meV_per_atom": 16, "magnetic_order": "none"}, "notes_on_the_results": {"notes": ["Without the coupling, the valence edge at Γ has three levels within 18 meV. With it, the second pair of levels there lies 12 meV lower than the first, and the third 847 meV lower. That fits one threefold level which the crystal field has split, with a split-off energy of 841 meV, though the levels' orbitals weren't examined.", "Without the coupling, the conduction edge isn't a threefold level that lies clear of the other bands, so it gets no split-off energy.", "Spins at the valence edge: the band's two branches lie within 1 meV of each other. Near Γ they have no splitting that is linear in k, or one with a coefficient under 0.05 eV Å.", "Spins at the conduction edge: the band's two branches lie within 1 meV of each other. Near Γ they have no splitting that is linear in k, or one with a coefficient under 0.05 eV Å."]}, "run_times": {"this_property": ["r²SCAN single point, 2 runs (8 atoms): 4 s (36 k-points) and 12 s (147 k-points) on 4 vCPUs (AMD EPYC).", "r²SCAN single point with band energies, 2 runs (8 atoms, 36 k-points): 8 s (bands at 3 k-points) and 20 s (bands at 39 k-points) on 4 vCPUs (AMD EPYC).", "r²SCAN+SOC single point with band energies (8 atoms, 36 k-points, with a search for the band edges): 66 s on 16 vCPUs (Intel Xeon).", "Together these used 21 vCPU-minutes."]}}